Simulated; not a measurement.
{"formula": "TlPd2S3", "space_group": "P-3m1", "property": "spin–orbit splittings at the band edges", "method": {"name": "r²SCAN with spin–orbit coupling", "program": "dft", "known_error": "In our tests on 11 semiconductors with no atom heavier than tellurium, r²SCAN's split-off energies were typically 5% under the measured ones (in Carrier and Wei, arXiv:cond-mat/0403409), while its gaps are usually too narrow, and its spin splittings have had only one test against measurement (Sakano et al., arXiv:1205.3005)."}, "notes": ["The bands, and so the gap, were made self-consistent with spin–orbit coupling, with no atom moved.", "The crystal has an inversion, which with time reversal keeps every level twofold, so no band's spins are split.", "Coordinates of k are in the reciprocal axes of the conventional cell."], "caution": "The crystal's structure or ground state is in some doubt; see the notes after the results.", "values": {"r²SCAN_gap_without_the_coupling_eV": 0.72, "r²SCAN_gap_with_the_coupling_eV": 0.68, "valence_top_at": "M", "conduction_bottom_at": "near k = (0, 0.41, 0.08)", "valence_spin_splitting_meV": 0, "valence_spin_splitting_coefficient_α_eV_Å": 0, "conduction_spin_splitting_meV": 0, "conduction_spin_splitting_coefficient_α_eV_Å": 0}, "structure": {"cell": {"a": 7.067, "c": 6.016}, "sites": [["Tl", "2d", "1/3", "2/3", 0.3847], ["Pd", "1a", 0, 0, 0], ["Pd", "3e", 0.5, 0, 0], ["S", "6i", 0.1696, 0.8304, 0.7993]], "relaxed_in": "r²SCAN", "starting_structure": "a calculated one from the Open Quantum Materials Database"}, "ground_state": {"method": "r²SCAN", "program": "dft", "energy_above_hull_meV_per_atom": 0, "magnetic_order": "none"}, "notes_on_the_results": {"notes": ["Without the coupling, neither edge is a threefold level that lies clear of the other bands, so no split-off energy is given.", "The remaining notes are on the crystal's structure and ground state.", "Without spin–orbit coupling, a narrow gap in r²SCAN of a compound of Sb, Te, Hg or Tl can be too wide as well as too narrow."]}, "run_times": {"this_property": ["r²SCAN+SOC single point with band energies (12 atoms, 80 k-points, with a search for the band edges over many further k-points): 13 s on 16 vCPUs (Intel Xeon)."]}}